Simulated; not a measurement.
{"formula": "Ni2Pd2GeSi", "space_group": "P4mm", "property": "relaxed structure and formation energy", "method": {"name": "r²SCAN", "program": "dft", "known_error": "On alloys and other crystals with few anions or none in our tests, it missed measured formation enthalpies by 0.05 eV per atom and volumes by 1.5% on average. Its competing phases and elements may have used any of our builds. Put on one zero, their energies agreed within 0.13 meV per atom in nine of ten, but about one magnetic run in fifty ended in another state."}, "notes": ["A learned potential took the relaxation's first steps, and DFT finished it. No distortion of lower symmetry was looked for, except any that an order of spins or orbitals brings, so the crystal may be unstable against one.", "The hull is built from a list of measured and predicted phases of these elements, in the same method. Most of those were relaxed by a learned potential and then loosely by DFT, which in a few left the potential's cell as it was.", "In our tests the cohesive energies of 22 transition metals missed by 0.4 eV per atom on average, and a compound carries its elements' errors in proportion.", "The states at the Fermi level are averaged over about 0.1 eV.", "A label such as Pd1 counts that element's sites, in the structure's order.", "Our list of phases has no other structure of this formula, so none was compared."], "values": {"formation_energy_eV_per_atom": -0.542, "energy_above_hull_meV_per_atom": 0, "cohesive_energy_eV_per_atom": 4.88, "band_gap_eV": 0.0, "states_at_fermi_level_per_eV_per_atom": 0.14, "unenhanced_sommerfeld_coefficient_mJ_per_K2_per_mol_of_atoms": 0.34, "density_g_per_cm3": 9.15, "volume_Å3_per_atom": 13.03, "magnetic_order": "none", "dimensions_of_bonding": 3, "is_polar": true, "nearest_neighbours_Å": {"Ni–Si": 2.29, "Ni–Ge": 2.36, "Pd–Si": 2.37, "Pd–Ge": 2.46}, "neighbours": {"Ni": "2 Si at 2.29 Å, 2 Ge at 2.36 Å, 4 Ni at 2.52 Å and 4 Pd (2 at 2.78 and 2 at 2.94 Å) [cuboctahedron]", "Pd1": "1 Ge at 2.46 Å, 4 Si at 2.62 Å, 4 Ni at 2.78 Å and 4 Pd at 3.02 Å", "Pd2": "1 Si at 2.37 Å, 4 Ge at 2.65 Å, 4 Ni at 2.94 Å and 4 Pd at 3.02 Å", "Ge": "4 Ni at 2.36 Å and 5 Pd (1 at 2.46 and 4 at 2.65 Å)", "Si": "4 Ni at 2.29 Å and 5 Pd (1 at 2.37 and 4 at 2.62 Å)"}, "shortest_distances_of_other_pairs_Å": {"Ge–Ge": 3.57, "Si–Si": 3.57, "Ge–Si": 3.9}, "lowest_mixture_of_other_formulas": [{"formula": "NiPdGe", "space_group": "P4/nmm", "share_of_atoms": 0.5, "formation_energy_eV_per_atom": -0.437, "structure_is_from": "the Materials Project"}, {"formula": "NiPdSi", "space_group": "P4/nmm", "share_of_atoms": 0.5, "formation_energy_eV_per_atom": -0.648, "structure_is_by_analogy": true}], "energy_above_that_mixture_meV_per_atom": 0}, "structure": {"cell": {"a": 3.568, "c": 6.142}, "sites": [["Ni", "2c", 0.5, 0, 0], ["Pd", "1a", 0, 0, 0.3476], ["Pd", "1b", 0.5, 0.5, 0.6191], ["Ge", "1a", 0, 0, 0.7484], ["Si", "1b", 0.5, 0.5, 0.2328]], "relaxed_in": "r²SCAN", "before_relaxation": {"source": "a calculated one from the Open Quantum Materials Database", "space_group": "P4mm", "cell": {"a": 3.601, "c": 6.219}, "sites": [["Ni", "2c", 0.5, 0, 0], ["Pd", "1a", 0, 0, 0.3467], ["Pd", "1b", 0.5, 0.5, 0.6197], ["Ge", "1a", 0, 0, 0.7474], ["Si", "1b", 0.5, 0.5, 0.2338]]}}, "notes_on_the_results": {"notes": ["The formation energy is relative to ferromagnetic fcc Ni, fcc Pd (ferromagnetic in r²SCAN, unlike the real metal; the moments lower that metal by about 10 meV per Pd atom), diamond Ge and diamond Si.", "No lower state came from starting with parallel spins.", "Its electrons could fill whole bands, but these overlap the next by at least 1.91 eV."]}, "run_times": {"relaxation_and_ground_state": ["The learned potential PET-OMat, first guess at the structure, which DFT may not use (6 atoms): 10 s on 4 vCPUs (AMD EPYC).", "r²SCAN single point, 5 runs (6 atoms): from 8 s (392 k-points, light settings) to 19 s (1,152 k-points) on 4 vCPUs (AMD EPYC), summing to 66 s.", "r²SCAN relaxation (6 atoms, 486 k-points, 5 steps): 21 s on 4 vCPUs (AMD EPYC).", "r²SCAN single point with band energies (6 atoms, 576 k-points, bands at 260 k-points): 26 s on 4 vCPUs (AMD EPYC).", "Together these used 8.2 vCPU-minutes."]}}